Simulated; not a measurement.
{"formula": "C32H32N2O3", "space_group": "C2", "property": "electric field gradients and quadrupole couplings", "method": {"name": "r²SCAN+rVV10", "program": "dft", "known_error": "In our tests on 74 crystals, 83 quadrupole couplings of various elements lay typically 10% from the measured ones, and within 25% four times in five, though small ones can be far off."}, "notes": ["The gradients are for atoms at rest. Vzz is the tensor's principal value of largest size. A coupling is the size of eQVzz/h, for the isotope's tabulated quadrupole moment Q (Stone, IAEA, INDC(NDS)-0833, 2021). A site's number counts its element's sites in the structure's order.", "Our tests had no ²H, and no ¹⁴N in a molecule. Where water or a CH₃, NH₃ or NH₄ group turns, a measured coupling is an average, and can be far smaller.", "The remaining notes are on the crystal's structure and ground state.", "In a crystal of molecules, the gap in r²SCAN+rVV10 was typically 35 to 45% narrower than by G₀W₀ in our tests."], "structure": {"cell": {"a": 18.032, "b": 5.444, "c": 12.286, "beta": 94.98}, "sites": [["C", "4c", 0.0555, 0, 0.2886], ["C", "4c", 0.0735, 0.4748, 0.6362], ["C", "4c", 0.1055, 0.3014, 0.0858], ["C", "4c", 0.1081, 0.3133, 0.9726], ["C", "4c", 0.1097, 0.6674, 0.6958], ["C", "4c", 0.1135, 0.2863, 0.5927], ["C", "4c", 0.1333, 0.0923, 0.2681], ["C", "4c", 0.1403, 0.1072, 0.146], ["C", "4c", 0.1452, 0.1323, 0.9183], ["C", "4c", 0.1771, 0.9296, 0.0897], ["C", "4c", 0.18, 0.9392, 0.9769], ["C", "4c", 0.1865, 0.6751, 0.7138], ["C", "4c", 0.1908, 0.2956, 0.6108], ["C", "4c", 0.1862, 0.7272, 0.3845], ["C", "4c", 0.1934, 0.9395, 0.3258], ["C", "4c", 0.2283, 0.487, 0.6717], ["H", "4c", 0.013, 0.1142, 0.2451], ["H", "4c", 0.0132, 0.4731, 0.6247], ["H", "4c", 0.0374, 0.9248, 0.9739], ["H", "4c", 0.0484, 0.5995, 0.0916], ["H", "4c", 0.0468, 0.0051, 0.3756], ["H", "4c", 0.0486, 0.8107, 0.2605], ["H", "4c", 0.0768, 0.8118, 0.7283], ["H", "4c", 0.0815, 0.4645, 0.9268], ["H", "4c", 0.0859, 0.136, 0.5476], ["H", "4c", 0.1388, 0.281, 0.2993], ["H", "4c", 0.137, 0.6298, 0.404], ["H", "4c", 0.147, 0.1472, 0.8304], ["H", "4c", 0.204, 0.7788, 0.1352], ["H", "4c", 0.2094, 0.7968, 0.9366], ["H", "4c", 0.2141, 0.8248, 0.7591], ["H", "4c", 0.2344, -0.0162, 0.5352], ["O", "2a", 0, 0.816, 0], ["O", "4c", 0.0694, 0.472, 0.1416], ["N", "4c", 0.2445, 0.142, 0.5766]], "relaxed_in": "r²SCAN+rVV10", "starting_structure": "a measured one from the Crystallography Open Database"}, "values": {"sites": {"C1": {"Vzz_1e21_V_per_m2": 0.83, "asymmetry": 0.53}, "C2": {"Vzz_1e21_V_per_m2": 2.57, "asymmetry": 0.12}, "C3": {"Vzz_1e21_V_per_m2": -3.43, "asymmetry": 0.04}, "C4": {"Vzz_1e21_V_per_m2": 1.96, "asymmetry": 0.29}, "C5": {"Vzz_1e21_V_per_m2": 2.48, "asymmetry": 0.12}, "C6": {"Vzz_1e21_V_per_m2": 2.04, "asymmetry": 0.36}, "C7": {"Vzz_1e21_V_per_m2": -0.76, "asymmetry": 0.61}, "C8": {"Vzz_1e21_V_per_m2": 1.97, "asymmetry": 0.55}, "C9": {"Vzz_1e21_V_per_m2": 2.91, "asymmetry": 0.16}, "C10": {"Vzz_1e21_V_per_m2": 3.01, "asymmetry": 0.1}, "C11": {"Vzz_1e21_V_per_m2": 2.5, "asymmetry": 0.04}, "C12": {"Vzz_1e21_V_per_m2": 2.67, "asymmetry": 0.19}, "C13": {"Vzz_1e21_V_per_m2": -2.56, "asymmetry": 0.06}, "C14": {"Vzz_1e21_V_per_m2": -2.46, "asymmetry": 0.24}, "C15": {"Vzz_1e21_V_per_m2": 1.15, "asymmetry": 0.34}, "C16": {"Vzz_1e21_V_per_m2": 1.93, "asymmetry": 0.33}, "H1": {"Vzz_1e21_V_per_m2": 2.78, "asymmetry": 0.03, "isotope": "2H", "quadrupole_coupling_size_MHz": 0.192, "highest_NQR_line_MHz": 0.146}, "H2": {"Vzz_1e21_V_per_m2": 2.91, "asymmetry": 0.07, "isotope": "2H", "quadrupole_coupling_size_MHz": 0.201, "highest_NQR_line_MHz": 0.154}, "H3": {"Vzz_1e21_V_per_m2": 3.97, "asymmetry": 0.11, "isotope": "2H", "quadrupole_coupling_size_MHz": 0.274, "highest_NQR_line_MHz": 0.213}, "H4": {"Vzz_1e21_V_per_m2": 3.37, "asymmetry": 0.15, "isotope": "2H", "quadrupole_coupling_size_MHz": 0.233, "highest_NQR_line_MHz": 0.183}, "H5": {"Vzz_1e21_V_per_m2": 2.82, "asymmetry": 0.02, "isotope": "2H", "quadrupole_coupling_size_MHz": 0.195, "highest_NQR_line_MHz": 0.148}, "H6": {"Vzz_1e21_V_per_m2": 2.76, "asymmetry": 0.02, "isotope": "2H", "quadrupole_coupling_size_MHz": 0.191, "highest_NQR_line_MHz": 0.144}, "H7": {"Vzz_1e21_V_per_m2": 2.93, "asymmetry": 0.07, "isotope": "2H", "quadrupole_coupling_size_MHz": 0.202, "highest_NQR_line_MHz": 0.155}, "H8": {"Vzz_1e21_V_per_m2": 2.89, "asymmetry": 0.09, "isotope": "2H", "quadrupole_coupling_size_MHz": 0.2, "highest_NQR_line_MHz": 0.154}, "H9": {"Vzz_1e21_V_per_m2": 2.92, "asymmetry": 0.07, "isotope": "2H", "quadrupole_coupling_size_MHz": 0.202, "highest_NQR_line_MHz": 0.155}, "H10": {"Vzz_1e21_V_per_m2": 2.67, "asymmetry": 0.0, "isotope": "2H", "quadrupole_coupling_size_MHz": 0.184, "highest_NQR_line_MHz": 0.138}, "H11": {"Vzz_1e21_V_per_m2": 2.96, "asymmetry": 0.09, "isotope": "2H", "quadrupole_coupling_size_MHz": 0.204, "highest_NQR_line_MHz": 0.158}, "H12": {"Vzz_1e21_V_per_m2": 2.85, "asymmetry": 0.06, "isotope": "2H", "quadrupole_coupling_size_MHz": 0.197, "highest_NQR_line_MHz": 0.151}, "H13": {"Vzz_1e21_V_per_m2": 2.87, "asymmetry": 0.06, "isotope": "2H", "quadrupole_coupling_size_MHz": 0.199, "highest_NQR_line_MHz": 0.152}, "H14": {"Vzz_1e21_V_per_m2": 2.87, "asymmetry": 0.08, "isotope": "2H", "quadrupole_coupling_size_MHz": 0.199, "highest_NQR_line_MHz": 0.153}, "H15": {"Vzz_1e21_V_per_m2": 2.9, "asymmetry": 0.06, "isotope": "2H", "quadrupole_coupling_size_MHz": 0.201, "highest_NQR_line_MHz": 0.153}, "H16": {"Vzz_1e21_V_per_m2": 3.63, "asymmetry": 0.15, "isotope": "2H", "quadrupole_coupling_size_MHz": 0.251, "highest_NQR_line_MHz": 0.198}, "O1": {"Vzz_1e21_V_per_m2": -14.7, "asymmetry": 0.78, "isotope": "17O", "quadrupole_coupling_size_MHz": 9.08, "highest_NQR_line_MHz": 2.49}, "O2": {"Vzz_1e21_V_per_m2": 15.0, "asymmetry": 0.68, "isotope": "17O", "quadrupole_coupling_size_MHz": 9.3, "highest_NQR_line_MHz": 2.59}, "N": {"Vzz_1e21_V_per_m2": -6.73, "asymmetry": 0.14, "Vzz_axis": "at 90° to the line to its nearest atom, an H", "isotope": "14N", "quadrupole_coupling_size_MHz": 3.33, "highest_NQR_line_MHz": 2.61}}}, "ground_state": {"method": "r²SCAN+rVV10", "program": "dft", "energy_above_hull_meV_per_atom": 144, "magnetic_order": "none"}, "notes_on_the_results": {"notes": ["Among the atoms of N, Vzz lies along 2 different directions.", "By Löwdin's projections, N's p orbital along the axis of Vzz holds 1.57 electrons, and the two across it 1.23 each on average. These counts move charge from anions to cations, so they compare only between sites with like neighbours, and to about 0.03 electron. In our tests such counts followed large changes of a gradient, but not always those of about 10%."]}, "run_times": {"this_property": ["r²SCAN+rVV10 single point with electric field gradients (69 atoms, 81 k-points): 25 s on 16 vCPUs (AMD EPYC).", "r²SCAN+rVV10 single point (69 atoms, 81 k-points): 30 s on 16 vCPUs (AMD EPYC).", "Together these used 15 vCPU-minutes."]}}